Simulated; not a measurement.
{"property": "core-level binding energies and their shifts (XPS)", "molecule": "Sn(iPr)(NMe2)3", "molecule_name": "tris(dimethylamido)(isopropyl)tin", "structure_from": "One conformer of a single free molecule, which r²SCAN+rVV10 in our DFT code relaxed from the learned potential OrbMol's. Some such vapours are largely dimers, and some of these compounds may never have been made.", "series": ["Core levels of compounds of Sn, as free molecules, changing the ligands"], "definition": "A binding energy is the energy that takes one electron out of that atom's core shell, with the other electrons relaxed and the nuclei held, as in the main line of an X-ray photoelectron spectrum (XPS). It counts from the vacuum level. A shift is this line less the other, so that a positive one is a higher binding energy. Its initial-state part is the change in the depth of the shell's Kohn–Sham level without a hole, and its final-state part is the rest, which is negative where the hole is better screened. Satellites, multiplets and vibrations are left out.", "method": "Plane-wave PAW DFT in VASP 6.6.1, in r²SCAN, HSE06, RPBE and PBEsol, all on that one structure, with a cutoff of 450 eV, real-space projectors, Gaussian smearing of 0.05 eV and a cube 18 Å wide, with the Coulomb kernel cut off. The PAW files are Sn_d, C, H and N_GW. Each energy is the difference of two self-consistent total energies, with and without the hole (ΔSCF). The hole is spherical and has no spin, and the rest of the core is frozen. The runs have no spin. The electron leaves the molecule. With a hole the bands' fillings are held, with few or no empty bands, so VASP's warnings of too few bands and of their order are expected. The energy is minimised until a step gains under 3 meV, or for at most 40 steps (twice, if those still gain over 30), in PBEsol from the ground state's orbitals, and then in each other functional from the last one's. That aims at the state which grows out of the ground state, though where the hole pulls an empty level down, electrons can drift into it. Charges are Bader's, from critic2, and count the hole's own. They're only a rough guide to a shift, since a hole makes its atom's basin swell, and the border between two atoms of one element moves easily.", "scale": "The calculation gives only differences, so each functional is made to match one measured line of each element, which no shift depends on: Sn 3d5/2 at 484.9 eV from the Fermi level in white tin (as given by the X-Ray Data Booklet), with HSE06 made to match r²SCAN on SnMe4 gas instead; C 1s at 290.84 eV in CH4 gas (as given by Wang and Chong, 2025); N 1s at 405.52 eV in NH3 gas (as given by Jana and Herbert, 2023). ", "known_errors": "Our lab check was on free molecules. r²SCAN missed 90 measured shifts between two gases or two atoms of one by 0.14 eV on average, or 7% of their mean size (HSE06 by 0.16 eV, RPBE by 0.21 eV and PBEsol by 0.17 eV), and by 0.8 at most, and had the right sign in 86 of the 86 of 0.2 eV or more. That met our own marks. The scale of Sn is set in a metallic crystal, and carries over to other materials less well. On such scales r²SCAN's binding energies of gases were off from measurements by -0.1 to +0.1 eV for Sn, -1.2 to -0.3 eV for Ti, -1.1 to -0.3 eV for Cr, +0.3 to +0.4 eV for Fe and +0.2 to +0.9 eV for Co (at most 0.3%), and no other element was tested. A distance between such a line and another element's has that error too, and shifts between like compounds should be surer. On the molecules by which we chose the PAW files, r²SCAN's shifts differed on average from those of all-electron PySCF, whose whole core relaxes, by 0.03 eV for Sn (1%; 5 molecules; 0.17 eV in the final-state part alone), 0.05 eV for C (1%; 10 molecules; 0.03 eV in the final-state part alone) and 0.04 eV for N (1%; 8 molecules; 0.02 eV in the final-state part alone). A line also depends on its structure: bonds 0.02 Å shorter moved one molecule's Hf 4f by 0.22 eV.", "lines": [{"line": "Sn 3d5/2", "atom": "Sn1", "which_is": "Sn bonded to 3 N and C", "atoms_like_it_with_itself": 1, "bond_lengths_ang": {"N": [2.03, 2.04, 2.04], "C": [2.17]}, "binding_energy_eV": {"r²SCAN": 491.26, "HSE06": 491.33, "RPBE": 491.11, "PBEsol": 491.12}, "shifts": [{"from": "free SnMe4's Sn bonded to 4 C", "eV": {"r²SCAN": -0.02, "HSE06": 0.06, "RPBE": -0.01, "PBEsol": -0.06}, "initial-state_part_in_r²SCAN_eV": 0.26, "final-state_part_in_r²SCAN_eV": -0.28}], "in_r²SCAN": {"bader_charge_without_and_with_the_hole_e": [1.92, 2.09]}}, {"line": "C 1s", "atom": "C2", "which_is": "C bonded to 3 H and C", "atoms_like_it_with_itself": 2, "bond_lengths_ang": {"H": [1.09, 1.09, 1.1], "C": [1.53]}, "binding_energy_eV": {"r²SCAN": 290.43, "HSE06": 290.45, "RPBE": 290.38, "PBEsol": 290.44}, "shifts": [{"from": "free CH4's C bonded to 4 H", "eV": {"r²SCAN": -0.41, "HSE06": -0.39, "RPBE": -0.46, "PBEsol": -0.4}, "initial-state_part_in_r²SCAN_eV": 0.52, "final-state_part_in_r²SCAN_eV": -0.93}], "in_r²SCAN": {"bader_charge_without_and_with_the_hole_e": [-0.04, -1.1]}}, {"line": "C 1s", "atom": "C3", "which_is": "C bonded to H, 2 C and Sn", "atoms_like_it_with_itself": 1, "bond_lengths_ang": {"H": [1.09], "C": [1.53, 1.53], "Sn": [2.17]}, "binding_energy_eV": {"r²SCAN": 289.93, "HSE06": 290.03, "RPBE": 289.89, "PBEsol": 290.08}, "shifts": [{"from": "free CH4's C bonded to 4 H", "eV": {"r²SCAN": -0.91, "HSE06": -0.81, "RPBE": -0.95, "PBEsol": -0.76}, "initial-state_part_in_r²SCAN_eV": 1.0, "final-state_part_in_r²SCAN_eV": -1.91}], "in_r²SCAN": {"bader_charge_without_and_with_the_hole_e": [-0.27, -1.13]}}, {"line": "C 1s", "atom": "C4", "which_is": "C bonded to 3 H and N", "atoms_like_it_with_itself": 6, "bond_lengths_ang": {"H": [1.09, 1.1, 1.1], "N": [1.45]}, "binding_energy_eV": {"r²SCAN": 290.79, "HSE06": 290.81, "RPBE": 290.71, "PBEsol": 290.77}, "shifts": [{"from": "free CH4's C bonded to 4 H", "eV": {"r²SCAN": -0.05, "HSE06": -0.03, "RPBE": -0.13, "PBEsol": -0.07}, "initial-state_part_in_r²SCAN_eV": 0.85, "final-state_part_in_r²SCAN_eV": -0.9}], "in_r²SCAN": {"bader_charge_without_and_with_the_hole_e": [0.33, -0.75], "range_of_the_like_atoms'_initial-state_shifts_from_this_one_eV": [-0.03, 0.15]}}, {"line": "N 1s", "atom": "N5", "which_is": "N bonded to 2 C and Sn", "atoms_like_it_with_itself": 3, "bond_lengths_ang": {"C": [1.45, 1.45], "Sn": [2.04]}, "binding_energy_eV": {"r²SCAN": 403.15, "HSE06": 403.2, "RPBE": 403.1, "PBEsol": 403.32}, "shifts": [{"from": "free NH3's N bonded to 3 H", "eV": {"r²SCAN": -2.37, "HSE06": -2.32, "RPBE": -2.42, "PBEsol": -2.2}, "initial-state_part_in_r²SCAN_eV": -0.07, "final-state_part_in_r²SCAN_eV": -2.3}], "in_r²SCAN": {"bader_charge_without_and_with_the_hole_e": [-1.28, -1.19]}}], "agreement_of_the_functionals": {"shifts_whose_sign_they_agree_on": 3, "shifts_whose_sign_they_disagree_on": 0, "other_shifts_within_0.1_eV_of_zero_in_one_or_more": 2, "their_mean_span": "0.14 eV, or 19% of the shifts' mean size"}, "structure": {"about": "In Å. The atoms with lines are numbered.", "atoms": ["Sn1 0.00 0.00 0.00", "C2 -1.54 -0.95 -2.44", "C3 -1.81 -0.12 -1.19", "C4 1.98 -2.00 1.07", "N5 0.73 -1.88 0.35", "C -2.27 1.29 -1.54", "H -1.52 1.82 -2.14", "H -3.19 1.26 -2.14", "H -2.47 1.90 -0.66", "H -2.57 -0.61 -0.58", "H -0.77 -0.50 -3.06", "H -2.44 -1.03 -3.05", "H -1.21 -1.97 -2.20", "C 2.37 0.17 -1.87", "N 1.62 0.87 -0.85", "C 1.67 2.31 -1.02", "H 2.03 0.41 -2.89", "H 3.44 0.42 -1.82", "H 2.28 -0.91 -1.74", "H 1.30 2.63 -2.01", "H 1.06 2.80 -0.25", "H 2.70 2.68 -0.92", "C 0.83 1.51 2.47", "N -0.30 1.24 1.60", "C -1.55 1.16 2.32", "H 0.94 0.76 3.28", "H 0.71 2.49 2.96", "H 1.76 1.53 1.90", "H -2.37 0.94 1.64", "H -1.77 2.12 2.80", "H -1.54 0.40 3.12", "C -0.20 -2.93 0.69", "H 2.49 -2.94 0.79", "H 1.85 -2.02 2.16", "H 2.65 -1.17 0.82", "H -1.15 -2.80 0.16", "H 0.21 -3.91 0.40", "H -0.43 -2.99 1.77"]}, "run_times": ["the ground state of a molecule in VASP, in PBEsol and then RPBE and then r²SCAN and then HSE06 (38 atoms): 300 s on 16 vCPUs (Intel Xeon).", "a core hole of a molecule in VASP, in PBEsol and then RPBE and then r²SCAN and then HSE06, 5 runs (38 atoms): 274 to 349 s each on 16 vCPUs (AMD EPYC, Intel Xeon)."]}